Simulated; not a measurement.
{"formula": "Pb3ZrTi2O9", "space_group": "Cm", "property": "surface energy and band edges", "of": {"face": "(1 1 0)", "terminations": ["half a plane of O, with Pb at 0.52 Å beneath it as cut", "half a plane of O, with O at 0.76 Å beneath it as cut"]}, "method": {"name": "r²SCAN on a slab", "program": "dft"}, "notes": ["The cut leaves half of one plane on each side, and a face that ends in a whole plane can have very different values.", "The cut breaks 17.0 Pb–O (2.44 to 2.88 Å) and 7.3 Ti–O (1.93 to 2.05 Å) bonds per nm², for the two new faces together.", "The slab's two sides differ, so its energy and stress are their means, and any pair of numbers is in the order of the terminations.", "The slab is bare and stoichiometric. A learned potential (PET-OMat) chose its cut.", "The values leave out spin–orbit coupling.", "The remaining notes are on the crystal's structure and ground state.", "The gap in r²SCAN is typically 20 to 30% too narrow, by our tests."], "caution": "Some of these results are doubtful; see the notes after them.", "structure": {"cell": {"a": 10.277, "b": 5.603, "c": 7.035, "beta": 85.87}, "sites": [["Pb", "2a", 0, 0, 0], ["Pb", "2a", 0.3346, 0, 0.3257], ["Pb", "2a", 0.6577, 0, 0.6918], ["Zr", "2a", 0.976, 0, 0.4957], ["Ti", "2a", 0.3055, 0, 0.8242], ["Ti", "2a", 0.6511, 0, 0.1651], ["O", "2a", 0.1192, 0, 0.6615], ["O", "2a", 0.4409, 0, -0.0332], ["O", "2a", 0.7878, 0, 0.3039], ["O", "4b", 0.0345, 0.2623, 0.297], ["O", "4b", 0.1962, 0.2527, -0.0254], ["O", "4b", 0.358, 0.2449, 0.6414]], "relaxed_in": "r²SCAN", "starting_structure": "a calculated one from the Materials Project", "slab": {"atoms": 75, "thickness_A": 24.6, "surface_cell": {"a": 5.85, "b": 7.03, "gamma": 86.4}}}, "values": {"mean_surface_energy_J_per_m2": null, "ionisation_energy_eV": null, "electron_affinity_eV": null}, "ground_state": {"method": "r²SCAN", "program": "dft", "energy_above_hull_meV_per_atom": 20, "magnetic_order": "none"}, "notes_on_the_results": {"notes": ["As cut, the slab has an electric field inside, from a polar cut or from charge that passes between its sides, and it wasn't relaxed. Another termination of this face needn't have one. Such a field tilts a slab's levels, and makes its energy depend on its thickness. So its figures are unreliable, and none is given as a value."], "on_the_method": {"known_error": "None applies, since it gives no value."}}, "run_times": {"this_property": ["The learned potential PET-OMat, first guess at the structure, which DFT may not use (15 atoms): 10 s on 4 vCPUs (Intel Xeon).", "The learned potential PET-OMat, screening and relaxations of candidate slabs, 6 runs (at most 128 atoms): from 49 s (1 face) to 21 min (13 faces) on 16 vCPUs, summing to 37 min.", "r²SCAN single point, 25 runs: from 14 s (30 atoms, 36 k-points) to 13 min (150 atoms, 35 k-points, cell with vacuum) on 16 vCPUs, summing to 68 min.", "r²SCAN single point, 4 runs (15 atoms): from 19 s (72 k-points) to 25 s (84 k-points) on 4 vCPUs (AMD EPYC), summing to 84 s.", "r²SCAN single point (180 atoms, 30 k-points, cell with vacuum): 11 min on 32 vCPUs (Intel Xeon).", "r²SCAN single point with band energies, 2 runs (15 atoms, bands at 1 k-point): 11 s (36 k-points) and 15 s (48 k-points) on 4 vCPUs (AMD EPYC).", "HSE06 single point with band energies (15 atoms, 48 k-points, bands at 4 k-points): 28 s on 16 vCPUs (AMD EPYC).", "Together these used 35 vCPU-hours.", "These runs were for 9 cuts of its faces together."]}}